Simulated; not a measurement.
{"formula": "Ca5In2Sb6", "space_group": "Pbam", "property": "infrared spectrum", "method": {"name": "r²SCAN+rVV10, from the harmonic vibrations at Γ and the Born charges, with the response to a field in r²SCAN", "program": "dft", "known_error": "In our tests of r²SCAN on 200 measured infrared and Raman lines of 41 crystals, half of the frequencies were within 1.6% and nine in ten within 7%, soft ones worst, but no intensity was compared with a measurement."}, "notes": ["By symmetry, the optical modes are 12Ag + 12B1g + 6B2g + 6B3g, seen in Raman spectra alone; 6B1u + 13B2u + 13B3u, seen in infrared spectra alone; and 7Au, seen in neither.", "Only a few kinds of bond are examined in naming a mode's motion, so it may also stretch others.", "The lines are at their harmonic, transverse frequencies. Stability away from Γ wasn't calculated. Intensities are areas, averaged over directions and for a mole of the formula as it's written. A relative one has the largest as 100, and is null where symmetry forbids the line. Brackets give the direction of the field that is absorbed. Only the main shares of the kinetic energy are given.", "The values leave out spin–orbit coupling."], "caution": "The crystal's structure or ground state is in some doubt; see the notes after the results.", "values": {"infrared_active_lines": 32, "strongest_line_cm-1": 164, "its_intensity_km_per_mol": 984, "total_intensity_km_per_mol": 3402, "highest_polar_longitudinal_frequency_cm-1": 223, "lines": [{"frequency_cm-1": 34, "symmetry": "B3g", "relative_intensity": null, "raman_active": true, "kinetic_energy": "Sb 71%, Ca 17%"}, {"frequency_cm-1": 38, "symmetry": "B2g", "relative_intensity": null, "raman_active": true, "kinetic_energy": "Sb 55%, In 42%"}, {"frequency_cm-1": 43, "symmetry": "Au", "relative_intensity": null, "raman_active": false, "kinetic_energy": "Sb 53%, In 45%"}, {"frequency_cm-1": 46, "symmetry": "Ag", "relative_intensity": null, "raman_active": true, "kinetic_energy": "Sb 51%, In 42%"}, {"frequency_cm-1": 46, "symmetry": "B3g", "relative_intensity": null, "raman_active": true, "kinetic_energy": "Sb 62%, In 34%"}, {"frequency_cm-1": 48, "symmetry": "B2u (∥ b)", "relative_intensity": 0, "raman_active": false, "kinetic_energy": "Sb 65%, In 27%"}, {"frequency_cm-1": 48, "symmetry": "B2g", "relative_intensity": null, "raman_active": true, "kinetic_energy": "Sb 81%, Ca 15%"}, {"frequency_cm-1": 49, "symmetry": "B1u (∥ c)", "relative_intensity": 0, "raman_active": false, "kinetic_energy": "Sb 64%, In 26%"}, {"frequency_cm-1": 56, "symmetry": "B3u (∥ a)", "relative_intensity": 0, "raman_active": false, "kinetic_energy": "Sb 66%, In 30%"}, {"frequency_cm-1": 57, "symmetry": "B1g", "relative_intensity": null, "raman_active": true, "kinetic_energy": "Sb 52%, In 45%"}, {"frequency_cm-1": 57, "symmetry": "Au", "relative_intensity": null, "raman_active": false, "kinetic_energy": "Sb 81%, Ca 19%"}, {"frequency_cm-1": 58, "symmetry": "B3u (∥ a)", "relative_intensity": 0, "raman_active": false, "kinetic_energy": "Sb 78%"}, {"frequency_cm-1": 59, "symmetry": "Ag", "relative_intensity": null, "raman_active": true, "kinetic_energy": "Sb 62%, In 27%"}, {"frequency_cm-1": 60, "symmetry": "Au", "relative_intensity": null, "raman_active": false, "kinetic_energy": "Sb 73%, Ca 25%"}, {"frequency_cm-1": 64, "symmetry": "B2u (∥ b)", "relative_intensity": 2, "raman_active": false, "kinetic_energy": "Sb 80%"}, {"frequency_cm-1": 67, "symmetry": "B2u (∥ b)", "relative_intensity": 3, "raman_active": false, "kinetic_energy": "Sb 72%, In 21%"}, {"frequency_cm-1": 68, "symmetry": "Ag", "relative_intensity": null, "raman_active": true, "kinetic_energy": "Sb 74%"}, {"frequency_cm-1": 69, "symmetry": "B1g", "relative_intensity": null, "raman_active": true, "kinetic_energy": "Sb 82%"}, {"frequency_cm-1": 70, "symmetry": "B1g", "relative_intensity": null, "raman_active": true, "kinetic_energy": "Sb 65%, In 31%"}, {"frequency_cm-1": 74, "symmetry": "B3u (∥ a)", "relative_intensity": 0, "raman_active": false, "kinetic_energy": "Sb 73%, In 18%"}, {"frequency_cm-1": 75, "symmetry": "B1u (∥ c)", "relative_intensity": 0, "raman_active": false, "kinetic_energy": "Sb 82%, Ca 18%"}, {"frequency_cm-1": 77, "symmetry": "B3u (∥ a)", "relative_intensity": 0, "raman_active": false, "kinetic_energy": "Sb 84%"}, {"frequency_cm-1": 81, "symmetry": "Ag", "relative_intensity": null, "raman_active": true, "kinetic_energy": "Sb 77%, Ca 15%"}, {"frequency_cm-1": 85, "symmetry": "B2g", "relative_intensity": null, "raman_active": true, "kinetic_energy": "Sb 81%, Ca 19%"}, {"frequency_cm-1": 93, "symmetry": "B2u (∥ b)", "relative_intensity": 0, "raman_active": false, "kinetic_energy": "Sb 71%, Ca 29%"}, {"frequency_cm-1": 95, "symmetry": "B3g", "relative_intensity": null, "raman_active": true, "kinetic_energy": "Sb 97%"}, {"frequency_cm-1": 96, "symmetry": "B1g", "relative_intensity": null, "raman_active": true, "kinetic_energy": "Sb 64%, Ca 28%"}, {"frequency_cm-1": 112, "symmetry": "B2u (∥ b)", "relative_intensity": 1, "raman_active": false, "kinetic_energy": "Sb 69%, Ca 22%"}, {"frequency_cm-1": 112, "symmetry": "Ag", "relative_intensity": null, "raman_active": true, "kinetic_energy": "Sb 46%, Ca 41%"}, {"frequency_cm-1": 113, "symmetry": "B3u (∥ a)", "relative_intensity": 4, "raman_active": false, "kinetic_energy": "Sb 62%, Ca 38%"}, {"frequency_cm-1": 114, "symmetry": "B3u (∥ a)", "relative_intensity": 1, "raman_active": false, "kinetic_energy": "Ca 40%, In 31%, Sb 29%", "motion": "stretches In–Sb"}, {"frequency_cm-1": 119, "symmetry": "B1g", "relative_intensity": null, "raman_active": true, "kinetic_energy": "Ca 41%, Sb 35%, In 23%"}, {"frequency_cm-1": 121, "symmetry": "B2u (∥ b)", "relative_intensity": 24, "raman_active": false, "kinetic_energy": "Sb 48%, Ca 48%"}, {"frequency_cm-1": 124, "symmetry": "B1g", "relative_intensity": null, "raman_active": true, "kinetic_energy": "Sb 84%"}, {"frequency_cm-1": 129, "symmetry": "Ag", "relative_intensity": null, "raman_active": true, "kinetic_energy": "Ca 56%, Sb 28%, In 17%"}, {"frequency_cm-1": 133, "symmetry": "B3u (∥ a)", "relative_intensity": 11, "raman_active": false, "kinetic_energy": "Ca 73%, Sb 20%"}, {"frequency_cm-1": 133, "symmetry": "Au", "relative_intensity": null, "raman_active": false, "kinetic_energy": "Ca 98%"}, {"frequency_cm-1": 135, "symmetry": "B2u (∥ b)", "relative_intensity": 4, "raman_active": false, "kinetic_energy": "In 41%, Ca 34%, Sb 25%", "motion": "stretches In–Sb"}, {"frequency_cm-1": 136, "symmetry": "B1u (∥ c)", "relative_intensity": 1, "raman_active": false, "kinetic_energy": "Ca 100%"}, {"frequency_cm-1": 137, "symmetry": "B3g", "relative_intensity": null, "raman_active": true, "kinetic_energy": "Ca 99%"}, {"frequency_cm-1": 138, "symmetry": "Ag", "relative_intensity": null, "raman_active": true, "kinetic_energy": "Sb 57%, Ca 42%"}, {"frequency_cm-1": 142, "symmetry": "B2u (∥ b)", "relative_intensity": 24, "raman_active": false, "kinetic_energy": "Ca 59%, In 24%, Sb 16%"}, {"frequency_cm-1": 142, "symmetry": "B1u (∥ c)", "relative_intensity": 3, "raman_active": false, "kinetic_energy": "Ca 83%, Sb 17%"}, {"frequency_cm-1": 144, "symmetry": "B1g", "relative_intensity": null, "raman_active": true, "kinetic_energy": "Ca 46%, Sb 41%"}, {"frequency_cm-1": 147, "symmetry": "B2g", "relative_intensity": null, "raman_active": true, "kinetic_energy": "Ca 75%, Sb 22%"}, {"frequency_cm-1": 148, "symmetry": "Ag", "relative_intensity": null, "raman_active": true, "kinetic_energy": "Sb 58%, Ca 27%, In 15%"}, {"frequency_cm-1": 150, "symmetry": "Au", "relative_intensity": null, "raman_active": false, "kinetic_energy": "Ca 78%, Sb 20%"}, {"frequency_cm-1": 152, "symmetry": "B2g", "relative_intensity": null, "raman_active": true, "kinetic_energy": "Ca 80%, Sb 20%"}, {"frequency_cm-1": 153, "symmetry": "B3u (∥ a)", "relative_intensity": 43, "raman_active": false, "kinetic_energy": "Ca 38%, Sb 34%, In 28%", "motion": "stretches In–Sb"}, {"frequency_cm-1": 154, "symmetry": "B2u (∥ b)", "relative_intensity": 33, "raman_active": false, "kinetic_energy": "Ca 74%, Sb 19%"}, {"frequency_cm-1": 155, "symmetry": "B1g", "relative_intensity": null, "raman_active": true, "kinetic_energy": "Sb 54%, Ca 27%, In 18%", "motion": "stretches In–Sb"}, {"frequency_cm-1": 158, "symmetry": "B3u (∥ a)", "relative_intensity": 39, "raman_active": false, "kinetic_energy": "Ca 74%"}, {"frequency_cm-1": 160, "symmetry": "B3g", "relative_intensity": null, "raman_active": true, "kinetic_energy": "Ca 73%, Sb 25%"}, {"frequency_cm-1": 161, "symmetry": "Au", "relative_intensity": null, "raman_active": false, "kinetic_energy": "Ca 71%, Sb 28%"}, {"frequency_cm-1": 163, "symmetry": "B1g", "relative_intensity": null, "raman_active": true, "kinetic_energy": "Ca 58%, Sb 28%"}, {"frequency_cm-1": 164, "symmetry": "Ag", "relative_intensity": null, "raman_active": true, "kinetic_energy": "In 47%, Sb 43%", "motion": "stretches In–Sb"}, {"frequency_cm-1": 164, "symmetry": "B1u (∥ c)", "relative_intensity": 100, "raman_active": false, "kinetic_energy": "Ca 64%, Sb 32%"}, {"frequency_cm-1": 170, "symmetry": "B3g", "relative_intensity": null, "raman_active": true, "kinetic_energy": "In 52%, Sb 44%", "motion": "stretches In–Sb"}, {"frequency_cm-1": 171, "symmetry": "Au", "relative_intensity": null, "raman_active": false, "kinetic_energy": "In 51%, Sb 44%", "motion": "stretches In–Sb"}, {"frequency_cm-1": 171, "symmetry": "B1u (∥ c)", "relative_intensity": 0, "raman_active": false, "kinetic_energy": "In 49%, Sb 42%", "motion": "stretches In–Sb"}, {"frequency_cm-1": 171, "symmetry": "B2u (∥ b)", "relative_intensity": 0, "raman_active": false, "kinetic_energy": "Ca 66%, Sb 26%"}, {"frequency_cm-1": 172, "symmetry": "B2g", "relative_intensity": null, "raman_active": true, "kinetic_energy": "In 50%, Sb 42%", "motion": "stretches In–Sb"}, {"frequency_cm-1": 174, "symmetry": "Ag", "relative_intensity": null, "raman_active": true, "kinetic_energy": "Sb 52%, Ca 42%"}, {"frequency_cm-1": 175, "symmetry": "B3u (∥ a)", "relative_intensity": 10, "raman_active": false, "kinetic_energy": "Sb 40%, Ca 30%, In 30%", "motion": "stretches In–Sb"}, {"frequency_cm-1": 178, "symmetry": "B1g", "relative_intensity": null, "raman_active": true, "kinetic_energy": "Sb 50%, Ca 46%"}, {"frequency_cm-1": 180, "symmetry": "Ag", "relative_intensity": null, "raman_active": true, "kinetic_energy": "Ca 52%, Sb 43%"}, {"frequency_cm-1": 182, "symmetry": "B3u (∥ a)", "relative_intensity": 0, "raman_active": false, "kinetic_energy": "Ca 78%, Sb 16%"}, {"frequency_cm-1": 190, "symmetry": "B2u (∥ b)", "relative_intensity": 20, "raman_active": false, "kinetic_energy": "Ca 46%, Sb 32%, In 22%", "motion": "stretches In–Sb"}, {"frequency_cm-1": 191, "symmetry": "B1g", "relative_intensity": null, "raman_active": true, "kinetic_energy": "Ca 71%, Sb 19%"}, {"frequency_cm-1": 203, "symmetry": "Ag", "relative_intensity": null, "raman_active": true, "kinetic_energy": "Ca 85%"}, {"frequency_cm-1": 204, "symmetry": "B3u (∥ a)", "relative_intensity": 10, "raman_active": false, "kinetic_energy": "Ca 89%"}, {"frequency_cm-1": 204, "symmetry": "B1g", "relative_intensity": null, "raman_active": true, "kinetic_energy": "Ca 58%, Sb 25%, In 17%"}, {"frequency_cm-1": 215, "symmetry": "B2u (∥ b)", "relative_intensity": 6, "raman_active": false, "kinetic_energy": "Ca 88%"}, {"frequency_cm-1": 219, "symmetry": "B2u (∥ b)", "relative_intensity": 0, "raman_active": false, "kinetic_energy": "Ca 94%"}, {"frequency_cm-1": 222, "symmetry": "B3u (∥ a)", "relative_intensity": 0, "raman_active": false, "kinetic_energy": "Ca 88%"}]}, "structure": {"cell": {"a": 12.085, "b": 14.233, "c": 4.564}, "sites": [["Ca", "2a", 0, 0, 0], ["Ca", "4g", 0.0904, 0.2478, 0], ["Ca", "4g", 0.1772, 0.5148, 0], ["In", "4h", 0.1634, 0.7135, 0.5], ["Sb", "4g", 0.1625, 0.8295, 0], ["Sb", "4h", 0.037, 0.4044, 0.5], ["Sb", "4h", 0.1504, 0.093, 0.5]], "relaxed_in": "r²SCAN+rVV10", "starting_structure": "a calculated one from the Materials Project"}, "ground_state": {"method": "r²SCAN+rVV10", "program": "dft", "energy_above_hull_meV_per_atom": 0, "magnetic_order": "none"}, "notes_on_the_results": {"notes": ["The Born charges, as means over directions and each element's atoms, are 2.37 for Ca, 2.00 for In and −2.65 for Sb. A line's dipole needn't follow from the mean Born charges, since their principal values run from 1.59 to 3.15 for Ca and from −3.44 to −1.42 for Sb.", "The remaining notes are on the crystal's structure and ground state.", "The ground state's band edges weren't searched for again with spin–orbit coupling, so its gap with that may be too wide.", "In r²SCAN+rVV10, a gap as narrow as this crystal's is often half the real one, or less."]}, "run_times": {"this_property": ["r²SCAN+rVV10 finite-difference Γ-point phonons with their ground state (26 atoms, 60 k-points): 11 min on 16 vCPUs (Intel Xeon 6975P-C).", "r²SCAN DFPT permittivity and Born charges with their ground state (26 atoms, 60 k-points, 240-point k-mesh for the density and further k-points of its own for the field's response): 5.3 min on 16 vCPUs (AMD EPYC).", "Together these used 4.4 vCPU-hours."]}}